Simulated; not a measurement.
{"material": "amorphous SiO₂/largely crystalline HfO₂ with an oxide layer of 75% Ba and 25% Ca", "family": "dipole layers between amorphous silica and largely crystalline hafnia", "design": {"dopant": "Ca", "codopant": "Ba", "share": 75}, "added_cations_1e14_per_cm2": {"Ba": 5.44, "Ca": 1.81}, "method": "Learned potentials made this structure. NEP89 quenched the two films, and PET-MAD relaxed them, and then, with every mass set to 25 u, melted the middle of the stack at 5000 K, held it at 3200 K for 4.5 ps, cooled it to 1400 K in 9 ps and then to 100 K, and relaxed it. r²SCAN at 500 eV (PAW, Γ point, dipole correction) then relaxed it for up to 12 steps, towards 0.12 eV/Å. Atoms tagged 0 stayed where the potentials put them, and those tagged 2 moved as one body. The undoped stacks' and crystalline oxides' values were calculated beforehand in the DFT code, with the same PAW files. A threshold shift is the vacuum step of a blank, which is the same stack with a layer of HfO₂, less this stack's.", "check_against_measurements": "This method missed its check: for six elements, differences between mean shifts were 0.32 V off, where 0.25 was allowed and predicting no change gives 0.44. That supports a large change's direction, and not its size. The other quantities are unchecked. No measured shift was compared for Ba. No measured shift was compared for Ca.", "limits": "There is no silicon channel, gate metal or fixed charge, and the layer was put at the interface by hand. The potentials have no explicit long-range electrostatics. PET-MAD's energies favour large dipoles more than r²SCAN's do, so it probably exaggerates differences between layers. The slab's free faces can set its gap. The melt's height is fixed by an assumed volume for each oxide, which the added thickness mostly repeats.", "note": "This is one small glass. Its step scatters from glass to glass by 0.6 to 1.2 V, depending on the layer, so only the mean of many is a prediction. A state's shares are as the DFT code divides it among the atoms, and another division would give other shares.", "zero_of_the_shifts": "The blank only adds HfO₂ to HfO₂, which should shift nothing, yet its vacuum step lies 0.26 ± 0.05 V from that of the stack with no layer, for an unknown cause. So the zero of these shifts is unsure by about that much, and those from the blank were mostly more negative than the measured ones.", "threshold_shift_of_all_cells_V": {"mean": -1.33, "standard_error": 0.085, "cells": 128, "mean_from_the_stack_with_no_layer": -1.065}, "r2SCAN": {"vacuum_step_hafnia_less_silica_eV": -0.435, "slab_gap_eV": 3.611, "highest_filled_state_shares": {"O": 0.9, "Si": 0.0, "Hf": 0.03, "Ba": 0.06, "Ca": 0.0}, "lowest_empty_state_shares": {"O": 0.38, "Si": 0.0, "Hf": 0.62, "Ba": 0.0, "Ca": 0.0}, "threshold_shift_V": -1.239, "largest_force_left_eV_per_angstrom": 0.108, "dopants": {"Ba": {"effective_coordination_number": 5.02, "oxygen_bond_angstrom": 2.651, "share_of_its_oxygens_on_Si": 0.46, "share_of_its_oxygens_on_Hf": 0.64}, "Ca": {"effective_coordination_number": 4.73, "oxygen_bond_angstrom": 2.315, "share_of_its_oxygens_on_Si": 0.5, "share_of_its_oxygens_on_Hf": 0.5}}, "Si_O_Si_bridges": 43, "oxygens_on_one_Si": 10, "O_O_bonds": 0}, "structure_from_the_learned_potentials": {"cell_angstrom": [10.5, 10.5, 30.0], "elements": "O O O Si O O O Si Si Si O O O O Si O O O O O O O O O O Si Si O O O Si Si O Si O O Si O O O Si Si Si O Si O O Si O O O O O O O O Si O Si O O Si Si O Si O Si Si O Si O O O Hf O O Hf O O Hf O O O Hf O O Hf Hf Hf O O Hf Hf O O O Hf Hf O O O O O O O Hf O Hf Hf Hf O O O O O O O Hf O O Hf O O Hf O Hf O O O Hf Hf O Hf O O O O O O O O Hf Hf O Ba O Ba Ca O O O Ba O Ca Ba Ba O Ba O O", "tags": "1001110110101101100000101001101011100010000010100111001000101100001101112212211111121222211122112122221221111212122211112211211111112121122221211111111111111111", "positions_angstrom": [[8.995, 9.663, 12.11], [8.244, 7.063, 5.419], [1.873, 1.411, 7.238], [4.842, 6.23, 12.916], [0.823, 6.727, 12.801], [2.199, 6.187, 10.456], [1.326, 9.439, 7.507], [7.078, 6.057, 11.078], [9.807, 2.786, 9.802], [7.905, 9.722, 8.714], [6.827, 2.421, 12.758], [9.821, 8.393, 6.697], [7.729, 7.442, 11.63], [1.572, 4.173, 12.218], [4.308, 3.884, 6.627], [2.698, 1.499, 11.713], [5.943, 3.165, 10.271], [9.495, 9.501, 9.044], [7.973, 9.884, 5.504], [5.726, 4.216, 5.904], [7.394, 2.097, 5.771], [3.8, 10.243, 7.732], [0.509, 2.137, 16.729], [7.485, 3.846, 7.82], [7.329, 5.901, 9.493], [7.238, 3.66, 6.208], [0.405, 1.994, 6.987], [0.65, 2.44, 10.654], [7.644, 4.659, 11.716], [1.698, 5.361, 7.974], [5.022, 9.388, 13.143], [2.68, 9.256, 8.355], [3.375, 3.743, 10.637], [2.564, 10.292, 11.474], [8.522, 2.272, 10.689], [7.784, 0.582, 7.833], [1.443, 4.853, 6.443], [3.001, 4.612, 5.933], [3.275, 5.986, 12.854], [8.394, 4.509, 5.429], [8.338, 4.94, 8.678], [3.43, 1.327, 7.628], [1.965, 6.646, 8.913], [0.536, 7.417, 8.97], [7.631, 9.114, 11.568], [4.382, 4.26, 8.231], [9.506, 4.352, 9.626], [0.031, 8.687, 8.1], [7.431, 8.528, 7.676], [2.384, 9.825, 9.9], [4.521, 10.159, 14.421], [6.504, 9.605, 12.614], [0.649, 3.451, 6.351], [0.347, 5.81, 5.64], [7.12, 9.626, 10.102], [4.195, 2.248, 6.54], [9.213, 5.822, 5.955], [9.158, 5.789, 7.582], [7.187, 3.077, 11.382], [9.852, 1.128, 6.107], [3.992, 9.614, 11.903], [2.089, 2.964, 11.267], [8.248, 0.815, 6.28], [3.086, 7.684, 8.294], [8.273, 8.459, 6.26], [10.147, 2.132, 8.383], [1.852, 5.821, 12.038], [4.488, 3.296, 9.546], [3.798, 1.894, 9.1], [0.581, 2.921, 15.245], [1.42, 9.914, 12.508], [5.493, 6.16, 11.435], [9.018, 0.94, 22.305], [5.095, 9.776, 23.006], [9.551, 8.092, 18.664], [3.821, 2.634, 24.204], [5.294, 6.097, 22.693], [9.384, 2.219, 20.24], [9.401, 7.767, 21.955], [2.306, 4.061, 20.589], [8.022, 6.328, 15.189], [1.594, 3.906, 18.72], [7.128, 8.791, 15.883], [2.714, 7.659, 23.95], [5.939, 5.463, 16.908], [0.926, 4.31, 22.51], [5.188, 2.563, 22.663], [7.648, 0.897, 23.842], [0.256, 6.306, 22.493], [10.081, 9.054, 16.422], [8.327, 9.53, 20.761], [7.966, 0.802, 19.891], [2.474, 4.312, 23.813], [3.275, 9.614, 24.399], [8.838, 3.792, 22.093], [6.961, 6.921, 21.664], [10.356, 2.508, 22.77], [2.989, 0.821, 20.144], [5.893, 8.045, 23.495], [6.743, 5.884, 24.191], [3.68, 4.217, 22.168], [6.208, 4.282, 22.286], [4.833, 7.788, 16.845], [8.608, 9.418, 23.804], [1.02, 8.254, 23.041], [6.192, 6.903, 15.507], [1.321, 2.356, 20.873], [8.258, 9.288, 17.465], [8.286, 4.095, 20.086], [7.869, 7.518, 23.365], [2.142, 2.506, 14.985], [9.017, 2.566, 24.323], [4.447, 1.822, 16.147], [1.343, 2.642, 24.376], [1.444, 6.068, 24.254], [0.998, 0.651, 22.835], [1.026, 9.429, 20.491], [8.335, 7.383, 20.148], [10.045, 2.232, 14.201], [7.112, 5.627, 19.396], [10.105, 9.747, 22.242], [3.748, 7.687, 22.292], [9.5, 0.316, 18.49], [2.581, 1.386, 16.803], [6.032, 10.454, 24.581], [5.578, 6.726, 18.451], [3.88, 9.532, 20.45], [9.557, 5.742, 20.485], [3.934, 0.878, 18.394], [2.672, 7.901, 20.286], [0.154, 2.405, 18.744], [6.974, 8.144, 18.69], [7.78, 4.21, 23.689], [4.132, 6.472, 19.755], [6.311, 0.835, 22.277], [1.75, 6.175, 21.019], [1.535, 0.855, 18.666], [6.542, 2.649, 24.172], [9.173, 5.943, 23.701], [3.698, 0.837, 22.328], [3.899, 5.925, 24.212], [0.696, 9.47, 18.148], [2.573, 1.033, 23.974], [6.887, 2.554, 20.13], [4.4, 2.47, 13.82], [0.146, 4.454, 15.455], [8.099, 3.902, 14.825], [5.179, 10.092, 16.812], [7.0, 0.332, 18.141], [3.844, 2.699, 20.282], [1.912, 7.902, 18.429], [0.154, 5.855, 17.639], [2.17, 10.035, 16.508], [10.18, 0.928, 12.483], [2.376, 8.448, 14.652], [5.398, 3.034, 18.207], [9.181, 3.804, 18.293], [9.454, 7.939, 14.047], [5.561, 5.377, 14.056], [5.01, 7.755, 13.606]]}, "structure_after_r2SCAN": {"cell_angstrom": [10.5, 10.5, 30.0], "elements": "O O O Si O O O Si Si Si O O O O Si O O O O O O O O O O Si Si O O O Si Si O Si O O Si O O O Si Si Si O Si O O Si O O O O O O O O Si O Si O O Si Si O Si O Si Si O Si O O O Hf O O Hf O O Hf O O O Hf O O Hf Hf Hf O O Hf Hf O O O Hf Hf O O O O O O O Hf O Hf Hf Hf O O O O O O O Hf O O Hf O O Hf O Hf O O O Hf Hf O Hf O O O O O O O O Hf Hf O Ba O Ba Ca O O O Ba O Ca Ba Ba O Ba O O", "tags": "1001110110101101100000101001101011100010000010100111001000101100001101112212211111121222211122112122221221111212122211112211211111112121122221211111111111111111", "positions_angstrom": [[9.012, 9.555, 12.042], [8.244, 7.063, 5.419], [1.873, 1.411, 7.238], [4.778, 6.117, 12.792], [0.736, 6.626, 12.781], [2.158, 6.137, 10.436], [1.326, 9.439, 7.507], [7.024, 6.005, 11.032], [9.793, 2.776, 9.805], [7.905, 9.722, 8.714], [6.796, 2.373, 12.734], [9.821, 8.393, 6.697], [7.615, 7.401, 11.609], [1.539, 4.113, 12.202], [4.308, 3.884, 6.627], [2.664, 1.428, 11.698], [5.94, 3.135, 10.242], [9.495, 9.501, 9.044], [7.973, 9.884, 5.504], [5.726, 4.216, 5.904], [7.394, 2.097, 5.771], [3.8, 10.243, 7.732], [0.402, 1.802, 16.625], [7.485, 3.846, 7.82], [7.323, 5.911, 9.453], [7.238, 3.66, 6.208], [0.405, 1.994, 6.987], [0.643, 2.401, 10.633], [7.619, 4.624, 11.66], [1.698, 5.361, 7.974], [5.029, 9.271, 13.101], [2.68, 9.256, 8.355], [3.365, 3.702, 10.654], [2.617, 10.217, 11.468], [8.496, 2.255, 10.654], [7.784, 0.582, 7.833], [1.443, 4.853, 6.443], [3.001, 4.612, 5.933], [3.2, 5.984, 12.791], [8.394, 4.509, 5.429], [8.338, 4.94, 8.678], [3.43, 1.327, 7.628], [1.965, 6.646, 8.913], [0.536, 7.417, 8.97], [7.606, 9.076, 11.554], [4.382, 4.26, 8.231], [9.506, 4.346, 9.622], [0.031, 8.687, 8.1], [7.431, 8.528, 7.676], [2.384, 9.805, 9.889], [4.449, 9.936, 14.397], [6.527, 9.578, 12.647], [0.649, 3.451, 6.351], [0.347, 5.81, 5.64], [7.103, 9.619, 10.092], [4.195, 2.248, 6.54], [9.213, 5.822, 5.955], [9.158, 5.789, 7.582], [7.17, 3.041, 11.372], [9.852, 1.128, 6.107], [4.087, 9.597, 11.81], [2.076, 2.905, 11.266], [8.248, 0.815, 6.28], [3.086, 7.684, 8.294], [8.273, 8.459, 6.26], [10.147, 2.132, 8.383], [1.778, 5.754, 12.003], [4.483, 3.292, 9.553], [3.798, 1.894, 9.1], [0.505, 2.633, 15.178], [1.512, 9.757, 12.499], [5.42, 6.022, 11.311], [8.643, 0.601, 22.172], [4.719, 9.437, 22.873], [9.338, 7.759, 18.575], [3.445, 2.295, 24.07], [4.918, 5.758, 22.56], [9.27, 1.954, 20.231], [9.031, 7.438, 21.839], [2.083, 3.746, 20.443], [7.951, 6.039, 15.021], [1.52, 3.519, 18.533], [7.03, 8.504, 15.8], [2.338, 7.32, 23.817], [5.866, 5.177, 16.749], [0.551, 3.971, 22.377], [4.812, 2.224, 22.53], [7.272, 0.558, 23.708], [-0.119, 5.967, 22.36], [9.925, 8.802, 16.376], [8.114, 9.225, 20.577], [7.815, 0.546, 19.782], [2.098, 3.974, 23.68], [2.899, 9.275, 24.265], [8.473, 3.48, 21.973], [6.611, 6.6, 21.509], [9.98, 2.169, 22.637], [2.86, 0.504, 20.035], [5.518, 7.706, 23.362], [6.367, 5.545, 24.058], [3.305, 3.878, 22.034], [5.833, 3.943, 22.153], [4.652, 7.459, 16.647], [8.232, 9.079, 23.67], [0.644, 7.915, 22.907], [6.136, 6.616, 15.377], [1.182, 2.015, 20.697], [8.11, 9.001, 17.401], [8.103, 3.796, 19.937], [7.494, 7.179, 23.232], [2.053, 2.206, 14.886], [8.641, 2.228, 24.19], [4.351, 1.576, 16.096], [0.968, 2.304, 24.242], [1.069, 5.729, 24.121], [0.622, 0.312, 22.702], [0.799, 9.02, 20.325], [8.048, 7.065, 20.022], [9.951, 1.989, 14.13], [6.893, 5.298, 19.23], [9.73, 9.408, 22.109], [3.372, 7.348, 22.159], [9.378, 0.073, 18.425], [2.463, 1.081, 16.714], [5.656, 10.115, 24.448], [5.362, 6.421, 18.289], [3.684, 9.179, 20.392], [9.304, 5.44, 20.378], [3.826, 0.566, 18.302], [2.427, 7.55, 20.182], [0.012, 2.024, 18.667], [6.718, 7.853, 18.562], [7.405, 3.871, 23.555], [3.91, 6.122, 19.601], [5.936, 0.496, 22.144], [1.452, 5.826, 20.866], [1.418, 0.504, 18.554], [6.166, 2.31, 24.038], [8.797, 5.604, 23.568], [3.322, 0.498, 22.194], [3.524, 5.586, 24.079], [0.55, 9.148, 18.083], [2.198, 0.694, 23.841], [6.738, 2.26, 19.945], [4.377, 2.317, 13.827], [0.112, 4.169, 15.42], [8.025, 3.58, 14.96], [5.07, 9.825, 16.738], [6.887, 0.055, 18.022], [3.746, 2.35, 20.273], [1.755, 7.564, 18.268], [0.055, 5.535, 17.584], [2.066, 9.736, 16.412], [10.284, 0.748, 12.411], [2.41, 8.065, 14.697], [5.148, 2.822, 18.157], [9.058, 3.442, 18.177], [9.349, 7.799, 14.017], [5.429, 5.195, 13.917], [5.051, 7.62, 13.45]]}, "run_times": ["melt and quench of 2 cells with the learned potential PET-MAD, 64 runs (160 atoms): 2,040 to 4,809 s each on 4 vCPUs (AMD EPYC, Intel Xeon).", "r²SCAN relaxation, 128 runs (160 atoms): 93 to 1,182 s each on 16 vCPUs (AMD EPYC, Intel Xeon).", "HSE06 single point, 4 runs (160 atoms): 399 to 710 s each on 16 vCPUs (AMD EPYC, Intel Xeon)."]}